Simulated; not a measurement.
{"formula": "La2RuAl3", "space_group": "P6_3/mmc", "property": "orbital make-up of the electronic states", "method": {"name": "r²SCAN, with Löwdin's projections of the states", "program": "our DFT code", "known_error": "In our tests on 61 crystals, our DFT code and VASP agreed within 0.05 eV on a centre and 1 point on a share nine times in ten, but another choice of orbitals often changes a share by 10 to 60% of itself, and typically moves a centre by 0.1 eV, or by 0.3 for an early metal's d and 0.7 for a metal's p."}, "notes": ["Our DFT code projects the states on free atoms' orbitals, made orthogonal by Löwdin's method, and our own script averages over energy, so counts and shares are approximate.", "A shell's centre is the mean energy of the middle 80% of its filled states, over all its element's atoms, and its marks are the means around their 10% and 90% points. Its count includes its share of the bonds, so a formally empty shell has one too.", "Energies are from the Fermi level, and states are counted down to −12 eV, or −17 for La 5d and Al 3p. A shell may have gaps between its marks, so its centre is a mean and needn't be a level. Weight in a distant band can pull a mark far out, and the centre too.", "Densities of states are of both spins, and are converged to about 5%, except beside narrow peaks and in dips. Those at the Fermi level are averaged over about 0.1 eV, so beside a steep edge they take in its tail.", "The rest of the states lies in shells that aren't named, such as most elements' outer s, or in no orbital, as between the atoms. Most metals' empty p shells aren't projected on, so their neighbours' counts and shares take in part of that weight.", "The d shell of La is wide enough to take in part of the neighbours' states, so its weight in the filled states and at the Fermi level can be too high.", "The f shell of La is empty in the free atom, so its count is mixed in from other states, and its weight in the filled states and at the Fermi level depends much on the projection."], "structure": {"cell": {"a": 5.721, "c": 8.956}, "sites": [["La", "4f", "1/3", "2/3", 0.0485], ["Ru", "2a", 0, 0, 0], ["Al", "6h", 0.8441, 0.6882, 0.25]], "relaxed_in": "r²SCAN", "starting_structure": "a calculated one from the Alexandria database"}, "values": {"filled_shells": {"La 5d": {"electrons_per_atom": 2.3, "centre_eV": -2.23, "lower_mark_eV": -5.5, "upper_mark_eV": -0.5}, "La 4f": {"electrons_per_atom": 0.2, "centre_eV": -1.36, "lower_mark_eV": -3.4, "upper_mark_eV": -0.3}, "Ru 4d": {"electrons_per_atom": 7.4, "centre_eV": -1.89, "lower_mark_eV": -3.5, "upper_mark_eV": -0.8}, "Al 3p": {"electrons_per_atom": 2.1, "centre_eV": -2.58, "lower_mark_eV": -6.2, "upper_mark_eV": -0.6}}, "states_at_the_fermi_level_per_eV_per_atom": 0.29, "mean_states_per_eV_per_atom_in_ranges_from_the_fermi_level": {"−1.5 to 0 eV": 0.71, "−0.3 to 0 eV": 0.41, "0 to 0.3 eV": 0.34, "0 to 1.5 eV": 0.72}, "shares_at_the_fermi_level_percent": {"La 5d": 31, "Al 3p": 29, "Ru 4d": 24, "La 4f": 5, "the rest": 10}, "states_at_the_fermi_level_per_eV_per_atom_of_its_element": {"La 5d": 0.27, "La 4f": 0.048, "Ru 4d": 0.41, "Al 3p": 0.17}}, "ground_state": {"method": "r²SCAN", "program": "our DFT code", "energy_above_hull_meV_per_atom": 0, "magnetic_order": "none"}, "notes_on_the_results": {"notes": ["Within 1.5 eV of the Fermi level the density of states, per eV and atom and averaged over about 0.1 eV, is highest (1.13) at −1.45 eV. It stays above half of that from −2.68 to −0.33 eV, which reaches beyond those 1.5 eV. Within 1.5 eV of the Fermi level it is lowest (0.29) at +0.05 eV."]}, "run_times": {"this_property": ["Our DFT code, r²SCAN single point with density of states (12 atoms, 196 k-points, 1,352-point k-mesh for the density of states): 17 s on 16 vCPUs (AMD EPYC)."]}}